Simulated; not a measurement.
{"formula": "Bi2Cu2O2TeS", "space_group": "P4mm", "property": "refractive index and optical absorption", "method": {"name": "r²SCAN with spin–orbit coupling, by independent particles, with the shift that would give HSE06's gap without the coupling, and without excitons, local fields or phonons", "program": "dft"}, "notes": ["Optical spectrum by independent particles, in the DFT code with r²SCAN and spin–orbit coupling, on the structure that r²SCAN relaxed, without excitons, local fields or phonons. Each transition is smeared by 0.1 eV, which limits how well an onset is placed.", "The remaining notes are on the crystal's structure and ground state.", "r²SCAN binds monovalent Cu in oxides too weakly against divalent Cu and the metal, by about 0.1 eV for each Cu atom in our test against measurement. So it makes Cu₂O unstable against CuO and Cu, though the real one is stable.", "The ground state's two gaps alone don't show whether spin–orbit coupling has inverted the bands.", "r²SCAN puts Cu's and Ag's filled d levels too high, so such a compound's gap is typically 0.6 to 1.1 eV too narrow, and can close.", "With spin–orbit coupling a gap in r²SCAN is usually too narrow, unless the bands are inverted, so it needn't be nearer the real one than the gap without."], "caution": "Some of these results are doubtful; see the notes after them.", "values": {"refractive_index_at_589_nm": null, "onset_of_direct_absorption_at_1_per_μm_eV": null}, "structure": {"cell": {"a": 3.95, "c": 9.153}, "sites": [["Bi", "1a", 0, 0, 0], ["Bi", "1b", 0.5, 0.5, 0.2714], ["Cu", "2c", 0.5, 0, 0.6741], ["O", "2c", 0.5, 0, 0.1291], ["Te", "1a", 0, 0, 0.4708], ["S", "1b", 0.5, 0.5, 0.8112]], "relaxed_in": "r²SCAN", "starting_structure": "a calculated one from the Open Quantum Materials Database"}, "ground_state": {"method": "r²SCAN", "program": "dft", "energy_above_hull_meV_per_atom": 20, "magnetic_order": "none"}, "notes_on_the_results": {"notes": ["Since the unshifted direct gap with the coupling is so narrow, none of the figures in these notes is given as a value.", "Every transition is moved up by 0.41 eV, which without the coupling would make the least direct gap 0.90 eV, as in HSE06. The coupling narrows r²SCAN's least direct gap by 0.40 eV, to 0.09 eV, which the shift makes 0.50 eV. It narrows r²SCAN's band gap by 0.23 eV, and the same change turns the 0.55 eV in HSE06 into 0.32 eV.", "Averaged over polarisations, absorption reaches 1 per μm (10⁴ cm⁻¹) at 0.55 eV, which is 0.23 eV above the band gap of 0.32 eV, and 10 per μm at 1.39 eV. At 589 nm (2.10 eV) it is 36 per μm.", "Some polarisation reaches 1 per μm at 0.50 eV, and at 0.85 eV all of them do, a spread of 0.35 eV. By axis, it is first reached at 0.50 eV across c and 0.85 eV along c.", "Up to 7 eV, the mean ε₂ has peaks of 13 at 2.2 eV, 12 at 4.6 eV and 9.9 at 6.7 eV.", "With the ions held, the mean permittivity is 15.28 in the static limit, for a long-wave index of 3.91 and a birefringence of 0.308. At 589 nm the mean refractive index is 3.91 (3.86 across c and 4.01 along c), with a birefringence of 0.149. That photon's energy lies above the direct gap, so the index there is the real part of a complex one, and can change fast with the wavelength. The mean index doesn't rise from 656 nm to 486, where it is 4.07 and 3.23, so it has no Abbe number.", "Sunlight (AM1.5G) offers 68.6 mA/cm² above the band gap of 0.32 eV, of which a film 500 nm thick on a mirror, with no reflection at its front, absorbs 62.7 by direct transitions. With only the radiative loss of a perfect absorber with that gap, the film's efficiency would be 5.5%.", "Without the coupling, by the same functional and shift, absorption would reach 1 per μm at 1.09 eV, which is 0.54 eV above its band gap of 0.55 eV; the spread between polarisations would be 0.36 eV; at 589 nm the absorption would be 14 per μm and the index 4.53; the film's efficiency would be 11.4%.", "The shift exceeds the unshifted direct gap with the coupling, so the strength of the absorption near the edge is uncertain. The coupling could be strong enough here to have inverted the bands, which this crystal's symmetry wouldn't show. If it has, this isn't an ordinary insulator's spectrum. With the coupling the unshifted direct gap is under 0.15 eV. In this sum one k-point at so narrow a gap stands for its whole cell of the mesh, or is missed, so the absorption near the edge and the permittivity can be out several times over."], "on_the_method": {"known_error": "Our tests don't cover a spectrum that fails its checks."}}, "run_times": {"this_property": ["r²SCAN single point, 2 runs (8 atoms): 7 s (64 k-points) and 12 s (256 k-points) on 4 vCPUs (AMD EPYC).", "HSE06 single point with band energies, 2 runs (8 atoms, 147 k-points, bands at 5 k-points): 29 to 43 s each on 16 vCPUs (AMD EPYC).", "HSE06 single point (8 atoms, 147 k-points): 44 s on 16 vCPUs (AMD EPYC).", "r²SCAN+SOC single point with band energies (8 atoms, 100 k-points, with a search for the band edges over many further k-points): 13 s on 16 vCPUs (AMD EPYC).", "r²SCAN+SOC ground state and band symmetries (8 atoms, 256 k-points): 36 s on 16 vCPUs (AMD EPYC).", "r²SCAN+SOC single point with independent-particle optics (8 atoms, 216 k-points, 13,824-point k-mesh for the optics, 58 empty bands): 21 min on 32 vCPUs (AMD EPYC).", "r²SCAN single point with independent-particle optics (8 atoms, 216 k-points, 13,824-point k-mesh for the optics, 29 empty bands): 3.6 min on 16 vCPUs (AMD EPYC).", "r²SCAN single point with independent-particle optics (8 atoms, 256 k-points, 29 empty bands): 3.0 min on 4 vCPUs (AMD EPYC).", "Together these used 13 vCPU-hours."]}}